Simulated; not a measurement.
{"formula": "Ti2Pd2GaBi", "space_group": "I-42d", "property": "electric field gradients and quadrupole couplings", "method": {"name": "r²SCAN", "program": "dft", "known_error": "In our tests on 74 crystals, 83 quadrupole couplings of various elements lay typically 10% from the measured ones, and within 25% four times in five, though small ones can be far off."}, "notes": ["The gradients are for atoms at rest. Vzz is the tensor's principal value of largest size. A coupling is the size of eQVzz/h, for the isotope's tabulated quadrupole moment Q (Stone, IAEA, INDC(NDS)-0833, 2021, and for Bi arXiv:2503.19488). The gradients are calculated with harder PAW data than usual, which can change the gradients at elements other than Bi by about a tenth.", "Spin–orbit coupling is left out, which can move the gradients at and beside Bi. In our tests it moved some heavy elements' by next to nothing, and Bi's in Bi₂Se₃ by over half.", "The remaining notes are on the crystal's structure and ground state.", "Without spin–orbit coupling, the gap in r²SCAN of a compound of Pb, Bi or Po can be far wider than the real one, as it is in PbTe and Bi₂Te₃."], "caution": "Some of these results are doubtful; see the notes after them.", "structure": {"cell": {"a": 6.145, "c": 12.204}, "sites": [["Ti", "8c", 0, 0, 0.2426], ["Pd", "8d", 0.2318, 0.25, 0.125], ["Ga", "4a", 0, 0, 0], ["Bi", "4b", 0, 0, 0.5]], "relaxed_in": "r²SCAN", "starting_structure": "a calculated one from the Open Quantum Materials Database"}, "values": {"sites": {"Ti": {"Vzz_1e21_V_per_m2": 1.97, "asymmetry": 0.88, "isotope": "49Ti", "quadrupole_coupling_size_MHz": 11.8, "highest_NQR_line_MHz": 2.32}, "Pd": {"Vzz_1e21_V_per_m2": null}, "Ga": {"Vzz_1e21_V_per_m2": -1.37, "asymmetry": 0.0, "isotope": "69Ga", "quadrupole_coupling_size_MHz": 5.67, "highest_NQR_line_MHz": 2.83}, "Bi": {"Vzz_1e21_V_per_m2": 3.97, "asymmetry": 0.0, "Vzz_axis": "along c", "isotope": "209Bi", "quadrupole_coupling_size_MHz": 40.5, "highest_NQR_line_MHz": 6.75}}}, "ground_state": {"method": "r²SCAN", "program": "dft", "energy_above_hull_meV_per_atom": 36, "magnetic_order": "none"}, "notes_on_the_results": {"notes": ["In 10²¹ V/m², Vzz comes out as −7.72 (asymmetry 0.97) at Pd. That isn't given as a value, since it's what is left of large parts that cancel, on which our codes have disagreed.", "By Löwdin's projections, Bi's p orbital along the axis of Vzz holds 1.26 electrons, and the two across it 1.25 each on average. These counts move charge from anions to cations, so they compare only between sites with like neighbours, and to about 0.03 electron. In our tests an imbalance of under 0.2 electron followed the gradient poorly.", "Where the asymmetry is near 1, Vzz's sign and axis say little."]}, "run_times": {"this_property": ["r²SCAN single point with electric field gradients (12 atoms, 200 k-points, 800 eV cutoff): 67 s on 4 vCPUs (AMD EPYC).", "r²SCAN single point (12 atoms, 200 k-points): 32 s on 4 vCPUs (AMD EPYC).", "Together these used 6.6 vCPU-minutes."]}}